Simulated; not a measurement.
{"step": "C2H6* → C2H5* + H*", "face": "ScSi(010)", "about": "Part of a network of reactions for the thermal atomic layer deposition of ScSi on itself. The slab was cut from the crystal at rev-vdW-DF2's lattice (a = 3.975, b = 9.870, c = 3.658 Å), and is 7.6 Å thick, with its lowest 50% of atoms held and Sc and Si outermost. In rev-vdW-DF2 it had the lowest surface energy of 26 endings of 9 low-index faces that aren't polar, each in its smallest cell, at chemical potentials midway between those of the film's equilibria with its two neighbouring solids. In rev-vdW-DF2's tests of this slab with Cl, CO and an adatom, a finer k-mesh than the energies' moved an energy of adsorption by up to 0.01 eV (0.6%), a wider cell (where the site was the same) by 0.007 eV (0.3%), and more held layers by 0.02 eV (1.1%), where the percentages are of those energies' mean size. Its low work function can bring the program's warning of density in the vacuum, but 7.5 Å more vacuum moved the energies of HN(CH₃)₂, CH₃ and Br by at most 0.001 eV (0.1% of their binding).", "method": "Plane-wave PAW DFT in our DFT code. rev-vdW-DF2 made the structures and vibrations, from starts that learned potentials proposed, and r²SCAN+rVV10, optB88-vdW and RPBE are single points on those structures. optB88-vdW is close kin to rev-vdW-DF2, so their agreement shows little, and RPBE has no dispersion, so it binds large fragments too weakly. A star marks what is adsorbed. Each fragment is alone in its cell on a clean face, where a film that grows is crowded and rough. Energies are electronic, with no zero-point energy unless they say so. The slab is Sc32Si32, with its lowest 32 atoms held, in a cell of 1.16 nm² by 25 Å, with a dipole correction. Its k-mesh is 2×2 shifted for structures and 3×3 for energies, which are extrapolated from a Gaussian smearing of 0.2 eV. Each energy had a search for lower electronic states. rev-vdW-DF2's also tested for a magnet, and the other methods have spin only where it found one. Wavenumbers are with the slab held still, so by the reduced mass the stretch of a bond to one of its atoms is too low, by up to about half where that atom is much the lighter. Reactants and products are each at their lowest found, and apart, from runs that aren't among those timed here. Free molecules and solids were relaxed in rev-vdW-DF2 too, in cells and meshes of their own, and each method has one cutoff for them and the slab. Atoms count as bonded within 1.22 times the sum of their covalent radii plus 0.1 Å, and hollows of different stacking aren't told apart.", "search": "The learned potential PET-MAD began 18 scans and 40 guesses with the bonds half made, and refined the lowest, which it also tried at 24 other places. Another learned potential climbed from 32 copies of the lowest tops. DFT tried 3 of the lowest paths, and a lower one may exist. Moves between sites and conformers are taken to be faster than the step. One calculator jumped between all these structures, which is the likely cause of any warning on its trajectory's energy.", "known_errors": ["Against 15 barriers of small molecules on Ru, Rh, Ir and NiAl, derived from measurements (three are those of functionals that match molecular beams, one of them RPBE), the mean absolute error was 0.41 eV (46% of the mean size) in rev-vdW-DF2, 0.50 (55%) in r²SCAN+rVV10, 0.35 (39%) in optB88-vdW and 0.16 (18%) in RPBE. On average rev-vdW-DF2 put the 7 from the gas 0.56 eV (77%) too low, the 5 splittings on the surface 0.29 eV (31%) too low and the 3 recombinations 0.28 eV (22%) too high. In rev-vdW-DF2, 29 differences between them of over 0.2 eV (0.87 on average) were 58% off, and 86% had the right sign. So rev-vdW-DF2 missed our pass mark (0.2 eV and 25%, with differences under 50% off and 85% right in sign). RPBE met it. Trends between faces are barely tested. No measured case had a halogen, a precursor or a large ligand, or was on Mo or a silicide.", "A random 162 steps were searched again on PET-MAD alone, about three times as hard and from another seed. In rev-vdW-DF2 its top was over 0.1 eV lower (about 14% of a typical barrier) in 24, and that much higher in 11. Only 10 of the lower ones were converged saddles that lead to the products, and those were at most 0.5 eV lower.", "As a test of the program alone, VASP made r²SCAN+rVV10 single points on the same structures for 1099 steps of smaller fragments without spin. Its barriers differed from our DFT code's by a mean 0.004 eV (0.6% of their mean size), and by at most 0.03."], "outcome": "The top is a saddle that was converged on DFT's forces, with a negative curvature along its mode. DFT relaxations from its two sides gave the structures before and after it. Those could stop at 0.05 eV/Å, so either may be a shelf and no true minimum.", "top_above_the_reactants_eV": {"rev-vdW-DF2": 1.11, "r²SCAN+rVV10": 1.17, "optB88-vdW": 1.15, "RPBE": 1.39, "range": "0.28 eV, 23% of their mean size (0.06 eV without RPBE)"}, "top_above_the_free_molecule_eV": {"rev-vdW-DF2": 0.75, "r²SCAN+rVV10": 0.78, "optB88-vdW": 0.74, "RPBE": 1.46, "range": "0.72 eV, 77% of their mean size (0.04 eV without RPBE)", "signs": "agree"}, "reaction_energy_eV": {"rev-vdW-DF2": -0.09, "r²SCAN+rVV10": -0.13, "optB88-vdW": -0.13, "RPBE": 0.16, "range": "0.29 eV, 227% of their mean size (0.04 eV without RPBE)", "signs": "differ, but only by RPBE's"}, "rates": {"about": "By transition-state theory, at kT/h over the highest in free energy of the top and the two sides, with no tunnelling, diffusion or count of equivalent paths. Where two fragments meet, a constant is per site, and is to be multiplied by both coverages. The adsorbate's atoms vibrate harmonically on a rigid slab, with imaginary modes and those under 50 cm⁻¹ raised to that, which understates the entropy of what is loosely bound.", "°C": [200, 300, 400], "forward": {"rev-vdW-DF2_zero_point_change_to_the_top_eV": -0.21, "rev-vdW-DF2_prefactor_over_the_top_at_300_°C_per_s": "1.9e+11", "log10_rate_constant_per_s": {"rev-vdW-DF2": [1.6, 3.3, 4.5], "r²SCAN+rVV10": [1.0, 2.8, 4.1], "optB88-vdW": [1.3, 3.0, 4.3], "RPBE": [-1.3, 0.9, 2.5], "range": [2.9, 2.4, 2.0], "range_without_RPBE": [0.6, 0.5, 0.4]}}, "backward": {"rev-vdW-DF2_zero_point_change_to_the_top_eV": -0.02, "rev-vdW-DF2_prefactor_over_the_top_at_300_°C_per_s": "1.2e+13", "log10_rate_constant_per_s": {"rev-vdW-DF2": [0.4, 2.6, 4.2], "r²SCAN+rVV10": [-0.5, 1.9, 3.6], "optB88-vdW": [-0.3, 2.0, 3.7], "RPBE": [0.2, 2.5, 4.1], "range": [0.9, 0.7, 0.6], "range_without_RPBE": [0.9, 0.7, 0.6]}}, "from_the_gas": {"about": "Of an ideal gas that is trapped at every collision, and then either leaves or takes this step, on 15 sites a nm².", "collisions_per_site_and_s_at_10_Pa": [15000.0, 13000.0, 12000.0], "log10_chance_per_collision": {"rev-vdW-DF2": [-9.4, -8.2, -7.3], "r²SCAN+rVV10": [-9.7, -8.5, -7.5], "optB88-vdW": [-9.3, -8.1, -7.2], "RPBE": [-17.0, -14.5, -12.7], "range": [7.7, 6.4, 5.5], "range_without_RPBE": [0.4, 0.4, 0.3]}}}, "in_rev-vdW-DF2": {"apart": {"C2H6*": "C to 1 Sc", "C2H5*": "C to 2 Sc; C to 1 Sc", "H*": "H to 2 Sc"}, "along_the_path": {"before": {"eV_against_the_top_on_the_structures_mesh": -1.08, "parting_C1–H3_Å": 1.11, "bonded": "no bond to the slab"}, "top": {"eV_against_the_top_on_the_structures_mesh": 0.0, "parting_C1–H3_Å": 1.72, "bonded": "C to 1 Sc; H to 1 Sc and 1 Si"}, "after": {"eV_against_the_top_on_the_structures_mesh": -0.75, "parting_C1–H3_Å": 3.02, "bonded": "C to 2 Sc; H to 2 Sc; C to 1 Sc"}}, "at_the_top": {"bonds_to_the_slab_Å": {"C1–Sc(s)": [2.36], "H3–Si(s)": [1.88], "H3–Sc(s)": [1.97]}, "own_bonds_Å": {"C1–H2": 1.12, "C1–H4": 1.1, "C1–C5": 1.52, "C5–H6": 1.1, "C5–H7": 1.11, "C5–H8": 1.12}, "bader_charge_e": -0.74, "bader_charges_e": {"C1": -0.29, "H2": -0.04, "H3": -0.28, "H4": -0.01, "C5": -0.03, "H6": 0.01, "H7": -0.05, "H8": -0.05}, "work_function_eV": {"clean": 2.93, "with_it": 2.92}, "d_band_centre_of_the_bonded_atoms_when_clean_eV": 1.38, "largest_move_of_a_slab_atom_Å": 0.11, "wavenumbers_cm-1": "959i 87 120 165 224 296 328 544 681 887 902 990 1073 1178 1288 1313 1380 1433 1469 2715 2782 2838 2940 2989", "structure_Å": "C1 0.00 0.00 2.29; H2 0.40 -1.04 2.39; H3 -0.87 0.79 1.03; H4 -0.84 0.09 2.99; C5 1.09 1.02 2.56; H6 1.25 1.26 3.62; H7 2.07 0.64 2.19; H8 0.85 2.00 2.07; Sc(s) -0.25 -0.83 0.09; Si(s) -0.45 1.85 -0.47"}}, "notes": ["No barrier was sought between the gas and its adsorbed state."], "run_times": ["a search for a fragment's poses with the learned potential PET-MAD (72 atoms): 116 s on 16 vCPUs (AMD EPYC).", "a search for a step's saddles with the learned potential PET-MAD (72 atoms): 756 s on 16 vCPUs (AMD EPYC).", "rev-vdW-DF2 search for a saddle and its ends in our DFT code, with the learned potential PET-MAD choosing the steps (72 atoms): 765 s on 16 vCPUs (AMD EPYC).", "rev-vdW-DF2 relaxation of a slab in our DFT code (64 atoms): 66 s on 16 vCPUs (Intel Xeon).", "rev-vdW-DF2 single point on a slab in our DFT code, with a search for lower electronic states, 3 runs (64 to 72 atoms): 26 to 246 s each on 16 vCPUs (AMD EPYC, Intel Xeon).", "r²SCAN+rVV10 single point on a slab in our DFT code, with a search for lower electronic states, 2 runs (64 to 72 atoms): 99 to 116 s each on 16 vCPUs (AMD EPYC).", "optB88-vdW single point on a slab in our DFT code, with a search for lower electronic states, 2 runs (64 to 72 atoms): 34 to 78 s each on 16 vCPUs (AMD EPYC, Intel Xeon).", "RPBE single point on a slab in our DFT code, with a search for lower electronic states, 2 runs (64 to 72 atoms): 48 to 68 s each on 16 vCPUs (Intel Xeon).", "searches for saddles and their ends with a learned potential, and not DFT (72 atoms): 35 s on one shared H100.", "rev-vdW-DF2 force constants of an adsorbate by finite differences in our DFT code, 2 runs (72 atoms): 312 to 501 s each on 16 vCPUs (AMD EPYC)."]}